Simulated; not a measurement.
{"formula": "Ti3Al2O", "space_group": "P4_132", "property": "phonon-limited electrical resistivity", "method": {"name": "Harmonic phonons and their coupling to the electrons by linear response in r²SCAN, without spin–orbit coupling, and then the Boltzmann equation, whose result our own script scales to the converged plasma energy", "program": "dft", "known_error": "In our tests it gave 0.35 to 1.6 times the measured resistivities of 37 compounds, and typically 0.85 times."}, "notes": ["The mesh of phonons stands for a supercell 12 Å wide. The electrons' smearing of 0.4 eV, with which the phonons were calculated, can hide a weak charge-density wave. For the sums over the Fermi surface, the phonons and their coupling were interpolated onto a much denser mesh.", "The wire is a square one along an edge of the cubic cell, whose walls scatter every electron diffusely. Wires in other directions may differ: in our two tests on cubic metals, they gave up to 7% more in NiAl, and about twice as much in ReO₃.", "In our tests on 20 superconductors, λ in r²SCAN was typically 1.5 times the value inferred from experiment."], "caution": "Some of these results are doubtful; see the notes after them.", "values": {"resistivity_300K_microohm_cm": 110, "resistivity_rise_300K_percent_per_K": 0.42, "resistivity_77K_microohm_cm": 7.5, "resistivity_of_8nm_wire_along_best_of_three_axes_300K_microohm_cm": 160, "current_weighted_mean_free_path_300K_nm": 4.1, "drude_lifetime_300K_fs": 18, "electronic_thermal_conductivity_by_wiedemann_franz_300K_W_per_m_K": 6.9, "plasma_energy_eV": 1.6, "root_mean_square_fermi_speed_1e6_m_per_s": 0.17, "states_of_both_spins_at_fermi_level_per_eV_per_atom": 0.46, "electron_phonon_coupling_lambda": 0.33, "transport_electron_phonon_coupling": 0.32, "phonon_energy_below_which_half_of_the_transport_coupling_lies_meV": 30, "phonon_energy_below_which_half_of_the_resistivity_at_77K_lies_meV": 24}, "structure": {"cell": {"a": 6.885}, "sites": [["Ti", "12d", 0.125, 0.2073, 0.4573], ["Al", "8c", 0.0719, 0.0719, 0.0719], ["O", "4a", 0.375, 0.375, 0.375]], "relaxed_in": "r²SCAN", "starting_structure": "a calculated one from the Alexandria database"}, "ground_state": {"method": "r²SCAN", "program": "dft", "energy_above_hull_meV_per_atom": 0, "magnetic_order": "none"}, "notes_on_the_results": {"notes": ["The density of states is averaged over much less than 0.1 eV, and a mean over that range differs from it.", "In μΩ cm, the resistivity is 1207 times the transport coupling, λ_tr, over the square of the plasma energy in eV, times 0.87 for how fully 300 K excites the phonons, and times 0.79 for the rest: the current favours the states that scatter least, and the bands change within kT of the Fermi level. The rise with temperature and the value at 77 K are by Ziman's formula, which at 77 K lay 10 to 80% above the full Boltzmann equation in our tests.", "The mean free path isn't scaled to the converged plasma energy, and its convergence with the mesh for the Fermi surface wasn't checked. With an eighth of the points on the mesh for the Fermi surface, the resistivity comes out 2% lower, and the wire's differs by 1%. The full mesh's density of states is within 3% of the converged one. The phonons' own mesh wasn't refined. At q = (0.5, 0, 0) and q = (0.5, 0.5, 0.5) in the reciprocal axes of the cell that is given, where a distortion would double the primitive cell, the phonons are merely interpolated, so an instability there could be missed."]}, "run_times": {"this_property": ["r²SCAN single point, 2 runs (24 atoms): 8 s (32 k-points) and 26 s (7×7×7 k-mesh) on 4 vCPUs (AMD EPYC).", "r²SCAN relaxation (24 atoms, 128 k-points, 2 steps): 10 s on 16 vCPUs (AMD EPYC).", "r²SCAN DFPT electron–phonon coupling with its ground state, Boltzmann resistivity and Eliashberg equations (24 atoms, 108 k-points, 4-point q-mesh, 2,048-point fine k- and q-mesh): 45 min on 60 vCPUs (Intel Xeon).", "Together these used 45 vCPU-hours."]}}